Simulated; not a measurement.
{"formula": "LiMgPO4", "space_group": "Pnma", "property": "the electronic and static permittivities, Born charges and optical vibrations at Γ", "method": {"name": "the dielectric response, starting from the crystal as relaxed in revPBE", "program": "our DFT code", "run_in": "revPBE", "as_run": ["Our DFT code calculated the response to a field and the vibrations at Γ by perturbation theory in revPBE, for the relaxed crystal."], "by_quantity": ["birefringence: revPBE, of the electrons alone, at long wavelengths; in size", "refractive index: revPBE, of the electrons alone, at long wavelengths"], "in_general": "Perturbation theory gives the electronic permittivity and, except in most magnets, the Born charges. Where it can't take the ground state's functional, another stands in. Harmonic vibrations give the ions' part. Against measurements, r²SCAN's electronic permittivity was typically 5% off (HSE06's 2%), at worst 31% high or 66% low, and the top frequency 3%. Across 120 crystals, r²SCAN's static permittivity was typically 4% off below 20, and 21% above. Our DFT code gives the electrons' response and force constants. A repeat uses VASP. Our own scripts take slopes where runs give only forces or Berry phases, impose symmetry and sum rules, find the modes, and apply Gonze and Lee's formulas."}, "notes": ["Our DFT code calculated the response to a field and the vibrations at Γ by perturbation theory in revPBE, for the relaxed crystal."], "structure": {"cell": {"a": 10.365, "b": 6.039, "c": 4.784}, "sites": [["Li", "4a", 0, 0, 0], ["Mg", "4c", 0.221, 0.25, 0.4827], ["P", "4c", 0.4044, 0.25, 0.9166], ["O", "4c", 0.0453, 0.25, 0.6983], ["O", "4c", 0.3974, 0.25, 0.2389], ["O", "8d", 0.1661, 0.5454, 0.28]], "relaxed_in": "revPBE", "starting_structure": "a measured one from the Crystallography Open Database"}, "values": {"electronic_permittivity": 2.65, "static_permittivity": 8.8, "refractive_index": 1.629, "birefringence": 0.019, "lowest_optical_vibration_at_Γ_in_cm⁻¹": 107, "highest_vibration_at_Γ_without_the_longitudinal_shift_in_cm⁻¹": 1090, "highest_vibration_at_Γ_with_the_longitudinal_shift_in_cm⁻¹": 1126}, "notes_on_the_results": {"notes": ["Electronic permittivity ε∞, with the ions held: 2.63 along a, 2.64 along b and 2.69 along c, with a mean of 2.65. Well below the gap and above the vibrations, the mean gives a refractive index of 1.629, and the birefringence is 0.019.", "Born charges in e, as means over directions: Li +1.10 (principal values +0.78, +1.18 and +1.35), Mg +2.20 (principal values +2.03, +2.18 and +2.40), P +3.12, O1 −1.58 (principal values −2.20, −1.30 and −1.26), O2 −1.59 (principal values −2.39, −1.21 and −1.18), O3 −1.62 (principal values −2.24, −1.45 and −1.18).", "Static permittivity, with the ions free and the cell held: 8.47 along a, 9.11 along b and 8.72 along c, with a mean of 8.77. Of the 6.11 that the ions add to the mean, 0.81 comes from the vibration at 146 cm⁻¹ (kinetic energy 89% Li), 0.55 from that at 231 cm⁻¹ (59% Li and 29% O) and 0.54 from that at 275 cm⁻¹ (64% Mg, 22% Li and 10% O). The lowest vibration that adds 0.1 or more is at 143 cm⁻¹ (51% O, 27% P and 19% Li), and adds 0.10. The polar vibrations' mean frequency, weighted by what each adds and taken over inverse squares, is 240 cm⁻¹.", "Optical vibrations at Γ, without the longitudinal shift, run from 107 to 1090 cm⁻¹, and number 81. The lowest one's kinetic energy is 49% O, 27% P and 15% Li, and the highest one's 56% O and 43% P. With the field that a long polar wave brings, the highest frequency in any direction is 1126 cm⁻¹."]}, "run_times": {"this_calculation": ["Our DFT code, revPBE DFPT Γ-point phonons, permittivity and Born charges with their ground state (28 atoms, 36 k-points, further k-points of its own for the field's response): 39 s on 16 vCPUs (AMD EPYC)."]}}